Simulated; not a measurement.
{"formula": "BaSiF6", "space_group": "Fm-3m", "property": "spin–orbit splittings at the band edges", "method": {"name": "r²SCAN with spin–orbit coupling", "program": "dft", "known_error": "In our tests on 11 semiconductors with no atom heavier than tellurium, r²SCAN's split-off energies were typically 5% under the measured ones (in Carrier and Wei, arXiv:cond-mat/0403409), while its gaps are usually too narrow, and its spin splittings have had only one test against measurement (Sakano et al., arXiv:1205.3005)."}, "notes": ["The bands, and so the gap, were made self-consistent with spin–orbit coupling, with no atom moved.", "The crystal has an inversion, which with time reversal keeps every level twofold, so no band's spins are split.", "The remaining notes are on the crystal's structure and ground state.", "The gap of a halide in r²SCAN is typically 25 to 35% too narrow, by our tests."], "structure": {"cell": {"a": 8.567}, "sites": [["Ba", "4a", 0, 0, 0], ["Si", "4b", 0.5, 0.5, 0.5], ["F", "24e", 0.3023, 0, 0]], "relaxed_in": "r²SCAN", "starting_structure": "a calculated one from the Alexandria database"}, "values": {"r²SCAN_gap_without_the_coupling_eV": 7.77, "r²SCAN_gap_with_the_coupling_eV": 7.76, "valence_top_at": "Γ", "conduction_bottom_at": "Γ", "valence_split_off_energy_eV": 0.033, "valence_spin_splitting_meV": 0, "valence_spin_splitting_coefficient_α_eV_Å": 0, "conduction_spin_splitting_meV": 0, "conduction_spin_splitting_coefficient_α_eV_Å": 0}, "ground_state": {"method": "r²SCAN", "program": "dft", "energy_above_hull_meV_per_atom": 85, "magnetic_order": "none"}, "notes_on_the_results": {"notes": ["Without the coupling, the valence edge at Γ is a threefold level. With it, the edge there is fourfold, counting spins, and a twofold level lies 33 meV lower, which is the split-off energy.", "Without the coupling, the conduction edge isn't a threefold level that lies clear of the other bands, so it gets no split-off energy.", "The remaining notes are on the crystal's structure and ground state.", "The crystal lies 85 meV per atom above another structure of this formula, a measured one (COD 1530106) in space group R-3m."]}, "run_times": {"this_property": ["r²SCAN+SOC single point with band energies (8 atoms, 4×4×4 k-mesh, with a search for the band edges over many further k-points): 6 s on 16 vCPUs (AMD EPYC)."]}}